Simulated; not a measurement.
{"formula": "RbFeTeO6", "space_group": "P312", "property": "magnetic ground state among collinear orders", "method": {"name": "r²SCAN+U (U = 2.5 eV on Fe)", "program": "dft", "known_error": "On oxides and halides with a U in our tests, it told rightly whether a magnet has a net moment or is an antiferromagnet in 158 of 184, missed measured ordered moments by 0.3 μB on average, and gave an order to 10 of 11 that really have none. Its competing phases and elements may have used any of our builds. Put on one zero, their energies agreed within 0.13 meV per atom in nine of ten, but about one magnetic run in fifty ended in another state."}, "notes": ["The moments are spins alone, and a site's is that within a sphere whose radius is about 0.4 of its atom's shortest bond.", "The values with spin–orbit coupling rest on a further run, with no atom moved and the spins started along c. All the others leave it out.", "In our tests on oxides, the gap in r²SCAN with a U missed measured ones by 0.5 eV on average, and was about as often too wide as too narrow."], "caution": "Some of these results are doubtful; see the notes after them.", "values": {"magnetic_order": "ferromagnetic", "kind_of_order_is_decided_in_this_method": false, "net_moment_μB_per_formula_unit": 3.0, "magnetisation_T": 0.25, "site_moments_μB": {"Fe": 2.77}, "with_spin_orbit": {"sizes_of_spin_moments_μB": {"Fe": 2.76}, "net_spin_moment_μB_per_formula_unit": 3.0}, "without_it_on_the_same_k_points": {"sizes_of_spin_moments_μB": {"Fe": 2.77}, "net_spin_moment_μB_per_formula_unit": 3.0}, "list_of_orders": [{"order": "spins opposed in none of the Fe–Fe pairs at 5.05 Å and all at 6.39 Å", "energy_meV_per_magnetic_atom": 0.0}, {"order": "spins opposed in none of the Fe–Fe pairs at 5.05 Å and half at 6.39 Å", "energy_meV_per_magnetic_atom": 0.0}, {"order": "parallel spins", "energy_meV_per_magnetic_atom": 0}, {"order": "spins opposed in 2/3 of the Fe–Fe pairs at 5.05 Å and none at 6.39 Å", "energy_meV_per_magnetic_atom": 1.3}]}, "structure": {"cell": {"a": 5.054, "c": 6.388}, "sites": [["Rb", "1a", 0, 0, 0], ["Fe", "1d", "1/3", "2/3", 0.5], ["Te", "1f", "2/3", "1/3", 0.5], ["O", "6l", 0.0089, 0.3885, 0.3328]], "relaxed_in": "r²SCAN+U (U = 2.5 eV on Fe)", "starting_structure": "a calculated one from the Alexandria database"}, "ground_state": {"method": "r²SCAN+U", "program": "dft", "energy_above_hull_meV_per_atom": 69}, "notes_on_the_results": {"notes": ["By their coarse meshes of k-points, the list's energies can be several meV off.", "The magnetic order is undecided, since the lowest states are too close to rank with confidence. One of them has opposed spins and no net moment, and the values are for another.", "This is the lowest state found from 11 collinear starts. The list's distances and energies, per Fe, are from rougher runs with fewer k-points, on the structure relaxed from parallel spins. With the full k-points, and relaxed only where that promised a gain, the best other state lies within 0.1 meV per Fe of it. In the rougher runs, an opposed order at +1.3 meV per Fe has a gap in r²SCAN+U that is 0.16 eV wider than parallel spins'. The list leaves out further states, from +1.3 up."]}}